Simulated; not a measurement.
{"formula": "Sb2SiTe4", "space_group": "R-3m", "property": "infrared spectrum", "method": {"name": "r²SCAN+rVV10, from the harmonic vibrations at Γ and the Born charges, with the response to a field in r²SCAN", "program": "dft", "known_error": "In our tests of r²SCAN on 200 measured infrared and Raman lines of 41 crystals, half of the frequencies were within 1.6% and nine in ten within 7%, soft ones worst, but no intensity was compared with a measurement."}, "notes": ["By symmetry, the optical modes are 3A1g + 3Eg, seen in Raman spectra alone; and 3A2u + 3Eu, seen in infrared spectra alone.", "Only a few kinds of bond are examined in naming a mode's motion, so it may also stretch others.", "The lines are at their harmonic, transverse frequencies, and a negative one is imaginary. Stability away from Γ wasn't calculated. Intensities are areas, averaged over directions and for a mole of the formula as it's written. A relative one has the largest as 100, and is null where symmetry forbids the line. Brackets give the direction of the field that is absorbed. Only the main shares of the kinetic energy are given.", "The remaining notes are on the crystal's structure and ground state.", "Without spin–orbit coupling, a narrow gap in r²SCAN+rVV10 of a compound of Sb, Te, Hg or Tl can be too wide as well as too narrow.", "With spin–orbit coupling a gap in r²SCAN+rVV10 is usually too narrow, so it needn't be nearer the real one than the gap without."], "caution": "Some of these results are doubtful; see the notes after them.", "values": {"infrared_active_lines": 6, "strongest_line_cm-1": null}, "structure": {"cell": {"a": 4.22, "c": 41.272}, "sites": [["Sb", "6c", 0, 0, 0.4215], ["Si", "3a", 0, 0, 0], ["Te", "6c", 0, 0, 0.13], ["Te", "6c", 0, 0, 0.2947]], "relaxed_in": "r²SCAN+rVV10", "starting_structure": "a calculated one from the Alexandria database"}, "ground_state": {"method": "r²SCAN+rVV10", "program": "dft", "energy_above_hull_meV_per_atom": 110, "magnetic_order": "none"}, "notes_on_the_results": {"notes": ["In r²SCAN+rVV10 the least direct gap is only 0.21 eV, under our limit of 0.3 eV, below which the response to a field may not be converged. So the spectrum's numbers are only as calculated, and none but the number of lines counts as a value.", "The mode at 19i cm⁻¹ would give the strongest line if its frequency were real.", "The Born charges, as means over directions and each element's atoms, are 8.13 for Sb, 7.61 for Si and −5.97 for Te. A line's dipole needn't follow from the mean Born charges, since their principal values run from 4.26 to 10.07 for Sb, from 3.56 to 9.64 for Si and from −8.02 to −1.73 for Te.", "The lowest frequency is too near zero to tell whether the crystal would distort, since for such a vibration a real one under 20 cm⁻¹ can't be told from an imaginary one.", "The highest longitudinal wave lies at 238 cm⁻¹.", "Spin–orbit coupling closes the gap in r²SCAN+rVV10, so these values, which leave it out, may be far off."]}, "run_times": {"this_property": ["r²SCAN+rVV10 finite-difference Γ-point phonons with their ground state, 2 runs (7 atoms): 34 s (196 k-points) and 2.0 min (784 k-points) on 16 vCPUs (AMD EPYC).", "r²SCAN DFPT permittivity and Born charges with their ground state (7 atoms, 196 k-points, 1,323-point k-mesh for the density and further k-points of its own for the field's response): 4.1 min on 16 vCPUs (AMD EPYC).", "Together these used 1.8 vCPU-hours."]}}